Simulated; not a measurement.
{"formula": "YPd3S4", "space_group": "Pm-3n", "property": "electric field gradients and quadrupole couplings", "method": {"name": "r²SCAN", "program": "dft", "known_error": "In our tests on 74 crystals, 83 quadrupole couplings of various elements lay typically 10% from the measured ones, and within 25% four times in five, though small ones can be far off."}, "notes": ["The gradients are for atoms at rest. Vzz is the tensor's principal value of largest size. A coupling is the size of eQVzz/h, for the isotope's tabulated quadrupole moment Q (Stone, IAEA, INDC(NDS)-0833, 2021)."], "values": {"sites": {"Y": {"Vzz_1e21_V_per_m2": 0.0}, "Pd": {"Vzz_1e21_V_per_m2": null}, "S": {"Vzz_1e21_V_per_m2": -10.3, "asymmetry": 0.0, "Vzz_axis": "along ⟨111⟩", "isotope": "33S", "quadrupole_coupling_size_MHz": 17.2, "highest_NQR_line_MHz": 8.61}}}, "structure": {"cell": {"a": 6.672}, "sites": [["Y", "2a", 0, 0, 0], ["Pd", "6c", 0.25, 0, 0.5], ["S", "8e", 0.25, 0.25, 0.25]], "relaxed_in": "r²SCAN", "starting_structure": "a calculated one from the Materials Project"}, "ground_state": {"method": "r²SCAN", "program": "dft", "energy_above_hull_meV_per_atom": 4, "magnetic_order": "none"}, "notes_on_the_results": {"notes": ["In 10²¹ V/m², Vzz comes out as +0.04 (asymmetry 0.00) at Pd. That isn't given as a value, since it's what is left of large parts that cancel, on which our codes have disagreed.", "Among the atoms of S, Vzz lies along 4 different directions.", "By Löwdin's projections, S's p orbital along the axis of Vzz holds 1.68 electrons, and the two across it 1.46 each on average. These counts move charge from anions to cations, so they compare only between sites with like neighbours, and to about 0.03 electron. In our tests such counts followed large changes of a gradient, but not always those of about 10%."]}, "run_times": {"this_property": ["r²SCAN single point with electric field gradients (16 atoms, 686 k-points): 7 s on 16 vCPUs (AMD EPYC).", "r²SCAN single point with electric field gradients (16 atoms, 500 k-points): 12 s on 4 vCPUs (Intel Xeon).", "r²SCAN single point (16 atoms, 500 k-points): 17 s on 4 vCPUs (Intel Xeon).", "Together these used 3.8 vCPU-minutes."]}}